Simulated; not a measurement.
{"formula": "Ba2GdInSe5", "space_group": "Cmc2_1", "property": "relaxed structure and ground state", "method": {"name": "PBEsol", "program": "VASP 6.6.1", "in_general": "The crystal is relaxed with density functional theory in VASP, a plane-wave PAW code, using PBEsol, a GGA functional, with spin. DFT starts from a learned potential's guess (PET-MAD or PET-OMat) where that lies near the starting structure, and from the starting structure too where the guess goes far. A few collinear magnetic orders are tried wherever a moment survives, and the relaxation keeps the starting symmetry unless such an order lowers it. All this is at 0 K, for perfectly ordered crystals, without zero-point energy, spin–orbit coupling, a Hubbard U or long-range dispersion forces. VASP gives the energies, forces and stresses, and our own optimiser moves the atoms and the cell, with the stress corrected for the finite cutoff."}, "caution": "Some of these results are doubtful; see the notes after them.", "structure": {"cell": {"a": 4.262, "b": 18.657, "c": 13.157}, "sites": [["Ba", "4a", 0, 0.1171, 0], ["Ba", "4a", 0, 0.132, 0.3685], ["Gd", "4a", 0, 0.2104, 0.6662], ["In", "4a", 0, 0.4493, 0.2433], ["Se", "4a", 0, 0.0493, 0.6273], ["Se", "4a", 0, 0.2913, 0.0238], ["Se", "4a", 0, 0.3135, 0.3164], ["Se", "4a", 0, 0.3584, 0.6818], ["Se", "4a", 0, 0.4944, 0.9184]], "relaxed_in": "PBEsol", "starting_structure": "a measured one from the Crystallography Open Database", "before_relaxation": {"space_group": "Cmc2_1", "cell": {"a": 4.269, "b": 18.79, "c": 13.269}, "sites": [["Ba", "4a", 0, 0.1166, 0], ["Ba", "4a", 0, 0.1319, 0.3678], ["Gd", "4a", 0, 0.2109, 0.664], ["In", "4a", 0, 0.4485, 0.2447], ["Se", "4a", 0, 0.0491, 0.6321], ["Se", "4a", 0, 0.2909, 0.0217], ["Se", "4a", 0, 0.3138, 0.314], ["Se", "4a", 0, 0.3581, 0.6814], ["Se", "4a", 0, 0.495, 0.9157]]}}, "values": {"volume_Å3_per_atom": 29.06, "density_g_per_cm3": 5.98, "formation_energy_eV_per_atom": -1.651, "band_gap_eV": 1.03, "least_direct_gap_eV": 1.03, "magnetic_order": "antiferromagnetic", "net_spin_moment_μB_per_formula_unit": 0.0, "largest_atomic_spin_moment_μB": 6.88}, "measured": ["Measured at 153 K: a = 4.269 Å, b = 18.790 Å and c = 13.269 Å (Yin et al., Inorganic Chemistry, 2012; COD 4329521). The relaxed volume is 1.7% smaller. In the measured cell, the relaxed fractional coordinates put every atom within 0.07 Å of its measured place."], "notes_on_the_results": {"notes": ["Relaxed Ba₂GdInSe₅: space group Cmc2_1, 18 atoms in the primitive cell, 29.06 Å³ per atom, 5.98 g/cm³", "Neighbours: Ba1 and Ba2 have 8 Se at 3.24 to 3.74 Å. Gd has 6 Se at 2.77 to 3.05 Å [GdSe₆ octahedron, uneven bonds, angles 83 to 97°]. In has 4 Se (1 at 2.53, 2 at 2.62 and 1 at 2.71 Å) [InSe₄, with angles of 94, 102, 109 and 122°]. Se1 has 2 In at 2.62 Å (109° apart), 1 Gd at 3.05 Å and 2 Ba at 3.53 and 3.74 Å. Se2 has 2 Gd at 2.84 Å (97° apart) and 3 Ba (1 at 3.26 and 2 at 3.28 Å). Se3 has 1 In at 2.71 Å, 2 Gd at 2.94 Å and 3 Ba (1 at 3.45 and 2 at 3.47 Å). Se4 has 1 Gd at 2.77 Å and 4 Ba (2 at 3.24 and 2 at 3.26 Å). Se5 has 1 In at 2.53 Å and 4 Ba (2 at 3.25 and 2 at 3.31 Å). The shortest Gd–In distance is 3.80 Å.", "Formation energy: −1.651 eV per atom, from bcc Ba (space group Im-3m), hcp Gd (space group P6_3/mmc, antiferromagnetic in PBEsol, unlike the real metal), tetragonal In (space group I4/mmm) and trigonal Se (space group P3_121).", "Magnetism: undecided, since the lowest states are too close to rank with confidence. One has a net moment of 7.0 μB per formula unit, and the results here are for another, which is antiferromagnetic, with no net moment. Spins are parallel out to 4.26 Å, and opposed in all of the Gd–Gd pairs at 7.07 Å and in none at 8.52 Å. The spins form alternating (001) layers, 6.6 Å apart. The moments within atomic spheres, whose radii are about 0.4 of each atom's shortest bond and so grow with it, are Gd ±6.88 μB.", "No state is clearly lower than this one, of those found from seven collinear starts. On the structure relaxed from parallel spins, rougher runs with fewer k-points give the states these energies in meV per Gd, by the share of Gd–Gd pairs that are opposed: all at 4.26 Å, half at 7.07 Å and half at 9.57 Å, −2.5; none at 4.26 Å, half at 7.07 Å and all at 9.57 Å, −0.3; none at 4.26 Å, all at 7.07 Å and all at 9.57 Å, −0.3; this order (none at 4.26 Å, all at 7.07 Å and none at 9.57 Å), −0.3; parallel, 0. With the full k-points, and relaxed only where that promised a gain, this state lies 0.2 meV per Gd below parallel spins. Relaxing this order promised next to no gain, so its structure is the one to which the parallel start relaxed. The gap depends on the order: in PBEsol and on the same k-points, the other state, with a net moment of 7.0 μB per formula unit, has a gap that is 0.07 eV narrower. The list leaves out further states, from −0.2 up.", "Band gap (PBEsol): 1.03 eV, direct, at Γ."]}, "run_times": {"this_calculation": ["VASP, PBEsol single point, 14 runs (spin-polarised): from 89 s (18 atoms, 10 k-points, light settings) to 31 min (36 atoms, 40 k-points) on 32 vCPUs, summing to 2.0 h.", "The learned potential PET-OMat, finite-difference Hessian to precondition DFT's relaxation, 2 runs (18 atoms): 9 to 12 s each on 4 vCPUs (AMD EPYC).", "VASP, PBEsol relaxation, 2 runs (18 atoms, spin-polarised): 11 min (10 k-points, 4 steps) and 21 min (20 k-points, 3 steps) on 32 vCPUs.", "VASP, PBEsol single point with band energies (18 atoms, 80 k-points, bands at 82 k-points, spin-polarised): 21 min on 32 vCPUs (Intel Xeon).", "Together these used 90 vCPU-hours."]}}